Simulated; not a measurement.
{"formula": "KV2Br6", "space_group": "C2/m", "property": "orbital make-up of the electronic states", "method": {"name": "r²SCAN+U+rVV10 (U = 1 eV on V), with Löwdin's projections of the states", "program": "our DFT code", "known_error": "In our tests on eleven compounds of Cr to Ni, VASP's U, which acts on other orbitals than our DFT code's, gave the d states 1 to 9 points more of the valence edge, in one made the lowest empty state another band's, and moved the d states' centre up by up to 0.4 eV and the anion's p down by up to 0.6 in the five where those were compared, while another choice of orbitals often changes a share by 10 to 60% of itself."}, "notes": ["Our DFT code projects the states on free atoms' orbitals, made orthogonal by Löwdin's method, and our own script averages over energy, so counts and shares are approximate.", "A shell's centre is the mean energy of the middle 80% of its filled states, over all its element's atoms, and its marks are the means around their 10% and 90% points. Its count includes its share of the bonds, so a formally empty shell has one too.", "Energies are from the Fermi level, and states are counted down to −17 eV. A shell may have gaps between its marks, so its centre is a mean and needn't be a level. Weight in a distant band can pull a mark far out, and the centre too.", "The U lowers the filled states of the shell that it acts on and raises the empty ones, so these figures depend on its size.", "Densities of states are of both spins, and are converged to about 5%, except beside narrow peaks and in dips. Those at the Fermi level are averaged over about 0.1 eV, so beside a steep edge they take in its tail.", "The empty d shell of K isn't projected on, though those of Ca, Sr and Ba are. So the other atoms' figures take in part of that weight, and can read up to about a fifth higher than they would beside one of those three.", "The rest of the states lies in shells that aren't named, such as most elements' outer s, or in no orbital, as between the atoms. Most metals' empty p shells aren't projected on, so their neighbours' counts and shares take in part of that weight.", "These states are calculated without spin–orbit coupling, which would split Br 4p.", "The remaining notes are on the crystal's structure and ground state.", "r²SCAN+U+rVV10 can choose the wrong magnetic order, or give one to a crystal that really has none.", "With a U, an order of the d orbitals can distort a crystal far more than it really does."], "caution": "The crystal's structure or ground state is in some doubt; see the notes after the results.", "structure": {"cell": {"a": 6.698, "b": 11.612, "c": 7.047, "beta": 90.55}, "sites": [["K", "2a", 0, 0, 0], ["V", "4h", 0, 0.3328, 0.5], ["Br", "4i", 0.3745, 0, 0.287], ["Br", "8j", 0.1845, 0.1836, 0.7093]], "relaxed_in": "r²SCAN+U+rVV10 (U = 1 eV on V)", "starting_structure": "a calculated one from the Alexandria database"}, "values": {"filled_shells": {"K 3p": {"electrons_per_atom": 6.0, "centre_eV": -13.4, "lower_mark_eV": -13.4, "upper_mark_eV": -13.3}, "V 3d": {"electrons_per_atom": 3.5, "centre_eV": -1.76, "lower_mark_eV": -4.1, "upper_mark_eV": -0.3}, "Br 4p": {"electrons_per_atom": 5.5, "centre_eV": -3.04, "lower_mark_eV": -4.4, "upper_mark_eV": -1.8}}, "states_at_the_fermi_level_per_eV_per_atom": 0.41, "mean_states_per_eV_per_atom_in_ranges_from_the_fermi_level": {"−1.5 to 0 eV": 0.37, "−0.3 to 0 eV": 0.34, "0 to 0.3 eV": 0.37, "0 to 1.5 eV": 0.074}, "shares_at_the_fermi_level_percent": {"V 3d": 81, "Br 4p": 18, "the rest": 1}, "states_at_the_fermi_level_per_eV_per_atom_of_its_element": {"V 3d": 1.5, "Br 4p": 0.11}}, "ground_state": {"method": "r²SCAN+U+rVV10", "program": "our DFT code", "energy_above_hull_meV_per_atom": 25, "magnetic_order": "ferromagnetic", "kind_of_order_is_decided_in_this_method": false}, "notes_on_the_results": {"notes": ["Within 1.5 eV of the Fermi level the density of states, per eV and atom and averaged over about 0.1 eV, is highest (0.90) at −0.70 eV. It stays above half of that from −1.08 to −0.58 eV. Within 1.5 eV of the Fermi level it is lowest (0.000) at +1.25 eV.", "The remaining notes are on the crystal's structure and ground state.", "The crystal's structure is within 0.1 Å of space group P-31m.", "The crystal's relaxation began in space group P-31m with 9 atoms in the primitive cell, and didn't keep that symmetry.", "The magnetic order is undecided, since the lowest states are too close to rank with confidence.", "The electrons with a U may settle in several states, and this is the lowest that a search found in this cell.", "The crystal comes out as a metal with its U, which suits insulators: a U favours moments, and an order of charges or orbitals that would open a gap can be missed."]}, "run_times": {"this_property": ["Our DFT code, r²SCAN+U+rVV10 single point with density of states (9 atoms, 180 k-points, 1,440-point k-mesh for the density of states, spin-polarised): 2.6 min on 16 vCPUs (Intel Xeon)."]}}